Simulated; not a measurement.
{"formula": "Ca2Hg", "space_group": "Pnma", "property": "Bader charges", "method": {"name": "r²SCAN, with Bader's analysis of the density", "program": "our DFT code", "known_error": "In our tests on over 100 crystals, our DFT code's and VASP's mean charges of an element differed by 0.01 e in the median, and by about 0.3 e at most, in perchlorates, where our DFT code's match a calculation with all the electrons."}, "notes": ["Sites are numbered by element in the order of the structure's list, and are given only where an element's atoms differ by 0.05 e or more.", "A Bader charge is not an oxidation state: in a salt it's usually smaller, and in an alloy it also counts how the atoms share the space.", "Our own script averages the atoms' charges, and gives any maximum of the density on a bond between two like atoms of a non-metal or metalloid to those atoms.", "Electrons between the atoms, as in an electride, count as an atom's unless the density has a maximum there.", "The values leave out spin–orbit coupling."], "caution": "The crystal's structure or ground state is in some doubt; see the notes after the results.", "structure": {"cell": {"a": 7.719, "b": 4.919, "c": 9.861}, "sites": [["Ca", "4c", 0.0265, 0.25, 0.1761], ["Ca", "4c", 0.1506, 0.25, 0.5697], ["Hg", "4c", 0.2459, 0.25, 0.8819]], "relaxed_in": "r²SCAN", "starting_structure": "a calculated one from the Materials Project"}, "values": {"mean_charges_e": {"Ca": 1.27, "Hg": -2.54}, "charges_of_unlike_sites_e": {"Ca1": 1.3, "Ca2": 1.24}, "mean_basin_volumes_Å3": {"Ca": 17.8, "Hg": 58.0}}, "ground_state": {"method": "r²SCAN", "program": "our DFT code", "energy_above_hull_meV_per_atom": 0, "magnetic_order": "none"}, "notes_on_the_results": {"notes": ["The remaining notes are on the crystal's structure and ground state.", "Learned potentials relaxed some other structures of this formula and put them higher, and DFT didn't calculate them, so one may still be lower."]}, "run_times": {"this_property": ["Our DFT code, r²SCAN single point with Bader charges (12 atoms, 240 k-points): 12 s on 16 vCPUs (AMD EPYC)."]}}